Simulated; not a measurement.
{"formula": "La3NbO7", "space_group": "C222_1", "property": "band gap", "method": {"name": "HSE06, without phonons or spin–orbit coupling, but for the values that name the coupling", "program": "dft"}, "notes": ["HSE06's band edges were sought on its k-mesh, at points where the ground state's bands lie at or near their edges, and where its own levels pointed to a narrower gap. So a place that symmetry doesn't fix is usually taken from those bands, and is only rough.", "Coordinates of k are in the reciprocal axes of the conventional cell."], "structure": {"cell": {"a": 7.774, "b": 11.052, "c": 7.824}, "sites": [["La", "4a", 0.0198, 0, 0], ["La", "8c", 0.2339, 0.2672, 0.7556], ["Nb", "4a", 0.5009, 0, 0], ["O", "4b", 0, 0.1285, 0.25], ["O", "4b", 0, 0.552, 0.25], ["O", "4b", 0, 0.8655, 0.25], ["O", "8c", 0.1779, 0.3772, 0.0333], ["O", "8c", 0.1963, 0.38, 0.478]], "relaxed_in": "r²SCAN", "starting_structure": "a calculated one from the Alexandria database"}, "values": {"band_gap_eV": 4.5, "gap_type": "indirect", "valence_top_at": "near k = (0, 0.78, 0)", "conduction_bottom_at": "Γ", "least_direct_gap_eV": 4.67, "least_direct_gap_at": "near k = (0.09, 0.32, 0)", "band_gap_with_spin_orbit_eV": 4.47}, "measured": ["Measured on La3NbO7 (phase not stated): band gap 3.9 eV (powder)."], "ground_state": {"method": "r²SCAN", "program": "dft", "energy_above_hull_meV_per_atom": 8, "band_gap_eV": 3.5, "magnetic_order": "none"}, "notes_on_the_results": {"notes": ["The gap with spin–orbit coupling is HSE06's, less the 0.03 eV that the coupling takes from the gap in r²SCAN on this structure.", "The remaining notes are on the crystal's structure and ground state.", "The crystal lies 8 meV per atom above another structure of this formula, a measured one (COD 1001651) in space group Pnma."], "on_the_method": {"known_error": "In our tests on 35 oxides of early transition metals to which it gave over 4 eV, HSE06's gap was always wider than the measured one, mostly an edge of absorption, by 1.0 eV on average."}}, "run_times": {"this_property": ["HSE06 single point with band energies (22 atoms, 3×3×3 k-mesh, bands at 9 k-points): 38 s on 16 vCPUs (AMD EPYC).", "r²SCAN+SOC single point with band energies (22 atoms, 36 k-points, with a search for the band edges over many further k-points): 84 s on 16 vCPUs (AMD EPYC).", "Together these used 33 vCPU-minutes.", "Of these, the runs added for a study of the band edges with spin–orbit coupling (methods run: r²SCAN+SOC) used 22 vCPU-minutes.", "A calculation may also rest on runs that weren't added for it."]}}